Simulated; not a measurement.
{"formula": "C7H8Cl3N4ORe", "space_group": "P-1", "property": "electric field gradients and quadrupole couplings", "method": {"name": "r²SCAN+rVV10", "program": "dft", "known_error": "In our tests on 74 crystals, 83 quadrupole couplings of various elements lay typically 10% from the measured ones, and within 25% four times in five, though small ones can be far off."}, "notes": ["The gradients are for atoms at rest. Vzz is the tensor's principal value of largest size. A coupling is the size of eQVzz/h, for the isotope's tabulated quadrupole moment Q (Stone, IAEA, INDC(NDS)-0833, 2021). A site's number counts its element's sites in the structure's order. The gradients are calculated with harder PAW data than usual, which can change the gradients at elements other than Re by about a tenth.", "Spin–orbit coupling is left out, which can move the gradients at and beside Re. In our tests it moved some heavy elements' by next to nothing, and Bi's in Bi₂Se₃ by over half.", "Our tests had no ²H, and no ¹⁴N in a molecule. Where water or a CH₃, NH₃ or NH₄ group turns, a measured coupling is an average, and can be far smaller."], "caution": "Some of these results are doubtful; see the notes after them.", "values": {"sites": {"Re": {"Vzz_1e21_V_per_m2": 35.2, "asymmetry": 0.08, "Vzz_axis": "towards a neighbouring O", "isotope": "187Re", "quadrupole_coupling_size_MHz": 1653, "highest_NQR_line_MHz": 495}, "C1": {"Vzz_1e21_V_per_m2": -4.3, "asymmetry": 0.81}, "C2": {"Vzz_1e21_V_per_m2": -3.64, "asymmetry": 0.49}, "C3": {"Vzz_1e21_V_per_m2": -3.31, "asymmetry": 0.81}, "C4": {"Vzz_1e21_V_per_m2": 2.12, "asymmetry": 0.4}, "C5": {"Vzz_1e21_V_per_m2": -3.57, "asymmetry": 0.51}, "C6": {"Vzz_1e21_V_per_m2": -3.2, "asymmetry": 0.86}, "C7": {"Vzz_1e21_V_per_m2": 2.2, "asymmetry": 0.48}, "O": {"Vzz_1e21_V_per_m2": -6.75, "asymmetry": 0.06, "isotope": "17O", "quadrupole_coupling_size_MHz": 4.18, "highest_NQR_line_MHz": 1.25}, "N1": {"Vzz_1e21_V_per_m2": -7.61, "asymmetry": 0.62, "isotope": "14N", "quadrupole_coupling_size_MHz": 3.76, "highest_NQR_line_MHz": 3.41}, "N2": {"Vzz_1e21_V_per_m2": 7.58, "asymmetry": 0.13, "isotope": "14N", "quadrupole_coupling_size_MHz": 3.74, "highest_NQR_line_MHz": 2.93}, "N3": {"Vzz_1e21_V_per_m2": -7.53, "asymmetry": 0.64, "isotope": "14N", "quadrupole_coupling_size_MHz": 3.72, "highest_NQR_line_MHz": 3.39}, "N4": {"Vzz_1e21_V_per_m2": 7.54, "asymmetry": 0.09, "isotope": "14N", "quadrupole_coupling_size_MHz": 3.73, "highest_NQR_line_MHz": 2.88}, "H1": {"Vzz_1e21_V_per_m2": 2.45, "asymmetry": 0.09, "isotope": "2H", "quadrupole_coupling_size_MHz": 0.169, "highest_NQR_line_MHz": 0.131}, "H2": {"Vzz_1e21_V_per_m2": 2.53, "asymmetry": 0.07, "isotope": "2H", "quadrupole_coupling_size_MHz": 0.175, "highest_NQR_line_MHz": 0.134}, "H3": {"Vzz_1e21_V_per_m2": 2.73, "asymmetry": 0.07, "isotope": "2H", "quadrupole_coupling_size_MHz": 0.189, "highest_NQR_line_MHz": 0.145}, "H4": {"Vzz_1e21_V_per_m2": 2.77, "asymmetry": 0.06, "isotope": "2H", "quadrupole_coupling_size_MHz": 0.191, "highest_NQR_line_MHz": 0.147}, "H5": {"Vzz_1e21_V_per_m2": 2.9, "asymmetry": 0.05, "isotope": "2H", "quadrupole_coupling_size_MHz": 0.201, "highest_NQR_line_MHz": 0.153}, "H6": {"Vzz_1e21_V_per_m2": 2.75, "asymmetry": 0.08, "isotope": "2H", "quadrupole_coupling_size_MHz": 0.19, "highest_NQR_line_MHz": 0.146}, "H7": {"Vzz_1e21_V_per_m2": 2.85, "asymmetry": 0.08, "isotope": "2H", "quadrupole_coupling_size_MHz": 0.197, "highest_NQR_line_MHz": 0.152}, "H8": {"Vzz_1e21_V_per_m2": 2.83, "asymmetry": 0.05, "isotope": "2H", "quadrupole_coupling_size_MHz": 0.195, "highest_NQR_line_MHz": 0.149}, "Cl1": {"Vzz_1e21_V_per_m2": 16.5, "asymmetry": 0.39, "isotope": "35Cl", "quadrupole_coupling_size_MHz": 32.6, "highest_NQR_line_MHz": 16.7}, "Cl2": {"Vzz_1e21_V_per_m2": 8.84, "asymmetry": 0.14, "isotope": "35Cl", "quadrupole_coupling_size_MHz": 17.5, "highest_NQR_line_MHz": 8.76}, "Cl3": {"Vzz_1e21_V_per_m2": 16.5, "asymmetry": 0.39, "isotope": "35Cl", "quadrupole_coupling_size_MHz": 32.6, "highest_NQR_line_MHz": 16.7}}}, "structure": {"cell": {"a": 6.733, "b": 7.399, "c": 12.209, "alpha": 104.14, "beta": 97.23, "gamma": 102.03}, "sites": [["Re", "2i", 0.1223, 0.1954, 0.2186], ["C", "2i", 0.058, 0.7643, 0.2468], ["C", "2i", 0.1925, 0.8795, 0.4591], ["C", "2i", 0.277, 0.1905, 0.4727], ["C", "2i", 0.2803, 0.0582, 0.5364], ["C", "2i", 0.3147, 0.3339, 0.8487], ["C", "2i", 0.32, 0.0671, 0.8985], ["C", "2i", 0.4421, 0.2477, 0.9056], ["O", "2i", 0.2795, 0.0825, 0.1484], ["N", "2i", 0.1302, 0.2068, 0.8087], ["N", "2i", 0.1295, 0.0431, 0.841], ["N", "2i", 0.1393, 0.9078, 0.3561], ["N", "2i", 0.1929, 0.0985, 0.3625], ["H", "2i", 0.0225, 0.6241, 0.263], ["H", "2i", 0.1719, 0.7687, 0.1908], ["H", "2i", 0.1653, 0.7362, 0.4694], ["H", "2i", 0.328, 0.3453, 0.4993], ["H", "2i", 0.3408, 0.0873, 0.6266], ["H", "2i", 0.3404, 0.4735, 0.833], ["H", "2i", 0.3565, 0.9506, 0.9286], ["H", "2i", 0.398, 0.6916, 0.0538], ["Cl", "2i", -0.0025, 0.6746, 0.9285], ["Cl", "2i", 0.1254, 0.6685, 0.6737], ["Cl", "2i", 0.3644, 0.4913, 0.311]], "relaxed_in": "r²SCAN+rVV10", "starting_structure": "a measured one from the Crystallography Open Database"}, "ground_state": {"method": "r²SCAN+rVV10", "program": "dft", "energy_above_hull_meV_per_atom": 279, "magnetic_order": "none"}, "notes_on_the_results": {"notes": ["By Löwdin's projections, Re's d orbitals hold 5.13 electrons, and dxy + dx²−y² − (dxz + dyz)/2 − dz² is +1.07, with z along the axis of Vzz. These counts move charge from anions to cations, so they compare only between sites with like neighbours, and to about 0.03 electron. A positive imbalance makes Vzz more positive, but uneven p orbitals, which aren't counted, often outweigh it.", "Where the asymmetry is near 1, Vzz's sign and axis say little.", "The remaining notes are on the crystal's structure and ground state.", "In our tests on crystals of molecules, so narrow a gap in r²SCAN+rVV10 was typically 25 to 40% narrower than HSE06's."]}, "run_times": {"this_property": ["r²SCAN+rVV10 single point with electric field gradients (48 atoms, 90 k-points, 800 eV cutoff): 79 s on 16 vCPUs (AMD EPYC).", "r²SCAN+rVV10 single point (48 atoms, 90 k-points): 59 s on 16 vCPUs (Intel Xeon).", "Together these used 37 vCPU-minutes."]}}